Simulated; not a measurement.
{"formula": "BaGa4O7", "space_group": "P6_3/m", "property": "Seebeck coefficient against doping and temperature", "of": {"carriers": "electrons"}, "method": {"name": "Boltzmann equation at a constant relaxation time, on r²SCAN's bands with spin–orbit coupling", "program": "The DFT code and BoltzTraP2 26.3.1", "known_error": "In our only tests with gaps over 1 eV in r²SCAN, on three oxides and TiCoSb, whose gaps reach 2.2 eV, it fell short of all 14 measured coefficients, typically by a third. Our checks add no k-points between the lines that a note describes, so a value can occasionally be off by several times what they show, above all where many bands cross near an edge, as in a supercell."}, "notes": ["Each mass is that of one parabolic band with as many electrons and the same conductivity or Seebeck coefficient.", "The values without an axis are for grains of all orientations side by side.", "While one sign of carrier conducts, the coefficient depends on how the relaxation time changes with energy, and not on its length. The second set of values has scattering in proportion to the density of states, which in doped crystals missed measurements by more, nearly always falling short, and sometimes had the wrong sign.", "The highest power factor is sought among the dopings of 10¹⁷ to 10²¹ per cm³ that give the coefficient the carriers' own sign, and leave the Fermi level within 0.5 eV of the gap.", "Doping only moves the Fermi level in the static crystal's bands, which is crude at 10²¹ per cm³. Phonon drag and polarons are left out, and whether the crystal can be so doped or so heated isn't calculated.", "The remaining notes are on the crystal's structure and ground state.", "The gap in r²SCAN is typically 20 to 30% too narrow, by our tests."], "caution": "The crystal's structure or ground state is in some doubt; see the notes after the results.", "structure": {"cell": {"a": 5.08, "c": 13.707}, "sites": [["Ba", "2c", "1/3", "2/3", 0.25], ["Ga", "4e", 0, 0, 0.115], ["Ga", "4f", "1/3", "2/3", 0.5067], ["O", "2a", 0, 0, 0.25], ["O", "12i", 0.0076, 0.3557, 0.081]], "relaxed_in": "r²SCAN", "starting_structure": "a guess, made by putting other elements into another crystal's structure, and relaxing or resizing it with learned potentials"}, "values": {"net_doping_per_cm3": [1e+18, 1e+19, 1e+20, 1e+21], "seebeck_coefficient_microvolt_per_K": {"300 K": [-346, -163, -45, null], "600 K": [-437, -244, -88, null], "900 K": [-491, -296, -124, null]}, "seebeck_coefficient_with_scattering_by_density_of_states_microvolt_per_K": {"300 K": [-301, -124, -24, null], "600 K": [-389, -198, null, null], "900 K": [-440, -246, -83, null]}, "seebeck_coefficient_by_axis_microvolt_per_K": {"a": {"300 K": [-347, -163, -46, null], "600 K": [-437, -244, -88, null], "900 K": [-491, -296, -124, null]}, "c": {"300 K": [-345, -162, null, null], "600 K": [-437, -244, null, null], "900 K": [-491, -296, null, null]}}, "conductivity_over_relaxation_time_1e18_per_ohm_m_s": {"300 K": [0.087, 0.86, 7.9, null], "600 K": [0.084, 0.83, 7.8, null], "900 K": [0.081, 0.81, 7.7, null]}, "conductivity_over_relaxation_time_by_axis_1e18_per_ohm_m_s": {"a": {"300 K": [0.089, 0.88, 8.2, null], "600 K": [0.087, 0.86, 8.1, null], "900 K": [0.084, 0.83, 7.9, null]}, "c": {"300 K": [0.082, 0.8, 7.3, null], "600 K": [0.079, 0.78, 7.3, null], "900 K": [0.076, 0.76, 7.2, null]}}, "fermi_level_above_the_conduction_band_bottom_eV": {"300 K": [-0.04, 0.04, 0.23, null], "600 K": [-0.13, 0.0, 0.22, null], "900 K": [-0.25, -0.06, 0.2, null]}, "conductivity_mass_in_electron_masses": {"300 K": [0.32, 0.33, 0.36, null], "600 K": [0.34, 0.34, 0.36, null], "900 K": [0.35, 0.35, 0.37, null]}, "seebeck_mass_in_electron_masses": {"300 K": [0.32, 0.32, 0.32, null], "600 K": [0.32, 0.32, 0.33, null], "900 K": [0.33, 0.33, 0.34, null]}, "highest_power_factor_over_relaxation_time_1e10_W_per_m_K2_s": {"300 K": 2.3, "600 K": null, "900 K": 12}, "doping_at_that_power_factor_per_cm3": {"300 K": 2e+19, "600 K": null, "900 K": 9e+19}, "seebeck_coefficient_at_that_power_factor_microvolt_per_K": {"300 K": -132, "600 K": null, "900 K": -131}, "gap_of_these_bands_eV": 3.82}, "ground_state": {"method": "r²SCAN", "program": "dft", "energy_above_hull_meV_per_atom": 0, "magnetic_order": "none"}, "notes_on_the_results": {"notes": ["The bands have a gap of 3.82 eV, against a gap of 3.82 eV without spin–orbit coupling.", "The sums count the calculated bands' states within 1.2 eV of the band edges, with BoltzTraP2's limit on the Fermi function's argument (fd._FD_XMAX) set to 60. For the second set, our script finds the mean squared velocity at each energy in bins of 0.005 meV, on up to eight randomly shifted k-meshes.", "BoltzTraP2 interpolated the bands from 154 k-points that symmetry leaves distinct, and misses further points near the edges by about 3 meV. The crystal's lattice planes lie up to 13.7 Å apart, so each k-point near a band edge was put on a line of 12 across the zone, at right angles to those planes. As a check, the sums were repeated with lines of half as many, and with a Fourier series that is smoother from one line to the next, each time with other random shifts. That changes the given tables of Seebeck coefficients and conductivities by 5% or less, with a coefficient's size taken as at least 86 μV/K and at most 500. Any that it changes by over 5%, or doesn't give, is null, as is an axis's coefficient wherever its conductivity is. So is any mass or power factor that rests on one, or itself changes by over 10%, or whose best doping isn't settled.", "A Seebeck coefficient is also null where the Fermi level would lie over 0.5 eV beyond the gap, which wasn't calculated.", "The remaining notes are on the crystal's structure and ground state.", "Learned potentials relaxed some other structures of this formula and put them higher, and DFT didn't calculate them, so one may still be lower."]}, "run_times": {"this_property": ["r²SCAN+SOC single point with band energies, 4 runs (24 atoms, 50 k-points): from 19 s (bands at 9 k-points) to 74 s (bands at 90 k-points) on 16 vCPUs, summing to 2.8 min.", "BoltzTraP2, band interpolation and Boltzmann transport, 3 runs (24 atoms, 20 bands): from 26 s to 33 s (both of those: 154 irreducible k-points) on 4 vCPUs (AMD EPYC), summing to 89 s.", "Together these used 50 vCPU-minutes."]}}